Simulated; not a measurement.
{"formula": "Sr2YSbO6", "space_group": "R-3", "property": "lattice thermal conductivity", "of": {"temperature_K": 600}, "method": {"name": "the phonons' Boltzmann equation with three-phonon, four-phonon and isotope scattering, and wave-like tunnelling between branches, on forces from r²SCAN", "program": "The DFT code, phono3py 4.13 and FourPhonon 1.3, with our own scripts for the force constants", "known_error": "In our tests near 300 K, some in PBEsol, crystals that were too anharmonic for this method or had imaginary modes came out at 0.3 to 4 times the measured value."}, "notes": ["The crystal is taken as perfectly ordered, and any mixing of its elements on one kind of site, as in a solid solution, would usually lower the conductivity, and greatly if their masses differ widely.", "Wavevectors q are in the reciprocal axes of the conventional cell.", "The values leave out spin–orbit coupling.", "The remaining notes are on the crystal's structure and ground state.", "The gap in r²SCAN is typically 20 to 30% too narrow, by our tests."], "caution": "Some of these results are doubtful; see the notes after them.", "structure": {"cell": {"a": 5.874, "c": 14.157}, "sites": [["Sr", "6c", 0, 0, 0.254], ["Y", "3a", 0, 0, 0], ["Sb", "3b", 0, 0, 0.5], ["O", "18f", 0.0233, 0.4427, 0.2471]], "relaxed_in": "r²SCAN", "starting_structure": "a calculated one from the Alexandria database"}, "values": {"conductivity_W_per_m_K": null}, "ground_state": {"method": "r²SCAN", "program": "dft", "energy_above_hull_meV_per_atom": 7, "magnetic_order": "none"}, "notes_on_the_results": {"notes": ["The conductivity isn't settled, since at 600 K the calculated widths of its phonons are on average 19.2% of their frequencies, counting none as over 100%, and we trust this perturbation theory only up to 8%. Without four-phonon scattering, whose calculated rates are unsure once they are so high, the mean width would be 9.3%. The fitted force constants give no imaginary phonon.", "The solution itself came to 0.98 W/(m K), as a mean over directions. That and the figures below may be far off, and count as no values. In our tests, crystals that were too anharmonic mostly came out at 0.4 to 0.9 times their measured conductivities, but CuI at 4 times. The force constants were fitted to the forces in 142 randomly displaced supercells, with Born charges found by perturbation theory with r²SCAN.", "By direction, the solution came to 1.03 W/(m K) in the plane of a and b, and 0.87 along c.", "The heat capacity is 2.76 MJ/(m³ K). In displacements as large as classical thermal motion's, the cubic forces are 20% of the harmonic ones. The strongest bonds set that figure, which says little of a loosely held atom. Over all the modes, most of which carry little heat, the phonons' widths are on average 19.2% of their frequencies, and would be 9.3% without four-phonon scattering. Four-phonon collisions make 38% of the scattering of those that carry the heat.", "Half of the heat is carried by phonons below 202 cm⁻¹, and nine tenths below 454, in a spectrum that reaches 756 and whose widest gap runs from 460 to 553. Half is carried by free paths of over 0.39 nm, in modes that hold 13% of the heat capacity. Half is carried by phonons that are faster than 1.8 km/s, and half by those that live longer than 0.23 ps. These medians follow whichever modes still carry the heat, so more scattering can raise them.", "By frequency, in steps of 100 cm⁻¹ from zero, the shares of the heat are 22, 27, 20, 11, 10 and 5%, with 4% above 600. By branch, counted from the lowest at each wavevector, the first 6 carry 4, 7, 4, 4, 5 and 4%, and the other 24 together 72%.", "These are the 8 modes with the largest shares of the heat on this mesh of 1,215 wavevectors, each with its number of equivalent wavevectors, its frequency, speed and lifetime, and their joint share: branch 2 at q = (1/9, 0, 0), ×6, 26 cm⁻¹, 3.7 km/s, 1.5 ps, 1.8%; branch 3 at q = (0, 0, 1/5), ×2, 29 cm⁻¹, 6.2 km/s, 1.3 ps, 0.9%; branch 5 at q = (0, 1/9, 1/5), ×6, 63 cm⁻¹, 5.1 km/s, 0.20 ps, 0.4%; branch 2 at q = (1/9, 0, 1/5), ×6, 28 cm⁻¹, 3.7 km/s, 0.40 ps, 0.4%; branch 24 at q = (1/9, 0, 1/5), ×6, 447 cm⁻¹, 4.6 km/s, 0.39 ps, 0.4%; branch 24 at q = (0, 1/9, 1/5), ×6, 446 cm⁻¹, 4.5 km/s, 0.37 ps, 0.3%; branch 3 at q = (0, 0, 2/5), ×2, 58 cm⁻¹, 5.9 km/s, 0.54 ps, 0.3%; branch 24 at q = (1/9, 0, 2/5), ×6, 432 cm⁻¹, 4.3 km/s, 0.38 ps, 0.3%. The modes nearest Γ also stand for the longer waves that the mesh misses, so their shares, and those of the lowest frequencies, depend on the mesh. The four-phonon rates are sampled at random, so the lifetime and share of a mode that is scattered mostly that way can be far off.", "It would be 32% higher without four-phonon scattering, the same with one isotope of each element, and 1% lower by relaxation times, which treat every collision as resisting the flow. Tunnelling between modes gives 67% of it, or 0.65 W/(m K), which is left out of the shares of the heat above. In grains of 100 nm, whose walls scatter every phonon, it is 0.98 W/(m K), or 100% as much. That includes 0.65 W/(m K) of tunnelling, which was calculated again with the walls' scattering added to the modes' widths. Of the heat in those grains, tunnelling aside, half is carried below 202 cm⁻¹ and nine tenths below 455, and the lowest three branches carry 15%. With tunnelling, the conductivity within such a grain is 1.03 W/(m K) along a, 1.03 along b and 0.86 along c. Tunnelling isn't calculated again for the mean values without four-phonon scattering and with one isotope of each element, but is held at 0.65 W/(m K).", "By the fitted force constants, the lowest optical mode at Γ is 37 cm⁻¹, with 80% of its kinetic energy on O and 20% on Sr; and the lowest mode of the waves that double the cell, at q = (0, 1/2, 1), is 60 cm⁻¹, with 69% of its kinetic energy on Sr and 31% on O. Under 40 cm⁻¹ the fit can be off by tens of cm⁻¹, and can hide a weak instability. A mode can be low because its atoms are heavy, so these shares needn't show which atom is held most loosely.", "At 600 K its phonons are strongly damped. Heat then also shifts their frequencies, which is left out, and can change the value by a third or more.", "A separate calculation of its harmonic spectrum, by frozen waves, found no imaginary mode at its own wavevectors.", "The remaining notes are on the crystal's structure and ground state.", "The crystal lies 7 meV per atom above another structure of this formula, one from the Materials Project in space group P2_1/c."]}, "run_times": {"this_property": ["Drawing of randomly displaced supercells: 1 s on 4 vCPUs (AMD EPYC).", "r²SCAN single point, 98 runs: from 14 s (30 atoms, 12 k-points) to 48 s (40 atoms, 12 k-points) on 4 vCPUs (Intel Xeon), summing to 47 min.", "r²SCAN single point, 48 runs (50 atoms): from 4 s to 17 s (both of those: 2×2×2 k-mesh) on 16 vCPUs, summing to 6.3 min.", "r²SCAN DFPT permittivity and Born charges with their ground state (10 atoms, 4×4×4 k-mesh, further k-points of its own for the field's response): 6 s on 16 vCPUs (AMD EPYC).", "phono3py and FourPhonon, phonon Boltzmann transport with three-phonon scattering and randomly sampled four-phonon processes, after a fit of force constants to given forces (10 atoms, 1,215 three-phonon q-points): 4.6 min on 16 vCPUs (AMD EPYC).", "Together these used 6.1 vCPU-hours."]}}